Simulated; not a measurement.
{"series": "on α-cristobalite SiO₂(101) with 4.9 single silanols per nm²: first GaL₃ binds at O–H and loses L as HL; and in this step the radical O takes a hydrogen from the grafted group's L", "what_changes": "the ligand L", "about": "These values are gathered from the members' own records, and the series may have further members that aren't given here. A pair of members is compared in the methods that have both. The methods disagree on it if two put it in opposite orders, each by more than any stated margin, and it's otherwise too close to tell if one is within that margin. Signs are counted likewise. A percentage is null where the mean size is within the margin. Agreement between methods doesn't show that they're right.", "quantities": [{"quantity": "the reaction energy, in eV", "methods_and_checks": ["Plane-wave PAW DFT on slabs in VASP 6.6.1, with no zero-point terms. A learned potential proposed the structures, r²SCAN+rVV10 converged them, and any other method is a single point on those. This sort of step hasn't been checked against measurements. Where 17 of our saddles' energies from the gas were set against experiments, mostly for small molecules on silicon and metals, r²SCAN+rVV10 was off by 0.38 eV on average (70% of their mean size), and too low in 16. On the same structures the error was 0.30 eV (55%) in rev-vdW-DF2, 0.28 eV (51%) in RPBE. These checks, and any counts of repeated searches, are from calculations in our DFT code, another code. On our DFT code's structures for 81 cases, VASP's barriers and energies differed from that code's by a mean 0.016 eV in r²SCAN+rVV10 (1.4% of their mean size), by 0.009 eV or less in HSE06-D3(BJ) and RPBE (under 1%), and by 0.031 eV in rev-vdW-DF2 (3%). In the 38 quickest of 64 cases that were repeated whole, r²SCAN+rVV10's values differed by a median 0.013 eV (1%). But three of those searches ended with another path or site, and had values up to fourfold, or 1.5 eV, apart. RPBE has no dispersion term, so can put a state that dispersion binds, as it does a large adsorbed molecule, far too high. The methods' agreement is therefore also counted without it."], "members": [{"member": "Et", "r²SCAN+rVV10": -0.44, "HSE06-D3(BJ)": -0.26, "rev-vdW-DF2": -0.43, "RPBE": -0.54}, {"member": "Me", "note": "Its radical was aimed by rule, with no wider search.", "r²SCAN+rVV10": -0.2, "HSE06-D3(BJ)": -0.04, "rev-vdW-DF2": -0.13, "RPBE": -0.18}], "agreement": {"margin": 0.03, "all methods but RPBE": {"on_each_member's_sign": {"agree": 2, "disagree": 0}, "on_each_pair's_order": {"agree": 1, "disagree": 0}}, "all methods": {"on_each_member's_sign": {"agree": 2, "disagree": 0}, "on_each_pair's_order": {"agree": 1, "disagree": 0}}, "HSE06-D3(BJ) against r²SCAN+rVV10": {"on_each_member's_sign": {"agree": 2, "disagree": 0}, "on_each_pair's_order": {"agree": 1, "disagree": 0}, "mean_difference": 0.17, "mean_absolute_difference_as_percent_of_the_mean_size": 53.1, "mean_absolute_difference_in_changes_between_members_as_percent_of_their_mean_size": 8.3}, "rev-vdW-DF2 against r²SCAN+rVV10": {"on_each_member's_sign": {"agree": 2, "disagree": 0}, "on_each_pair's_order": {"agree": 1, "disagree": 0}, "mean_difference": 0.04, "mean_absolute_difference_as_percent_of_the_mean_size": 12.5, "mean_absolute_difference_in_changes_between_members_as_percent_of_their_mean_size": 25.0}, "RPBE against r²SCAN+rVV10": {"on_each_member's_sign": {"agree": 2, "disagree": 0}, "on_each_pair's_order": {"agree": 1, "disagree": 0}, "mean_difference": -0.04, "mean_absolute_difference_as_percent_of_the_mean_size": 18.8, "mean_absolute_difference_in_changes_between_members_as_percent_of_their_mean_size": 50.0}}}]}